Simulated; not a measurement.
{"formula": "NiRh2Se4", "space_group": "C2/m", "property": "plasma frequency and Fermi velocity", "method": {"name": "r²SCAN", "program": "The DFT code and BoltzTraP2 26.3.1", "known_error": "In our tests on 28 metals, its plasma frequencies missed the measured ones by 13% in the median and were mostly too high, most of all in the magnets Fe and FeSn, at 1.7 and 2.6 times the measured."}, "notes": ["BoltzTraP2 interpolated the bands from 590 irreducible k-points. The sums over the Fermi surface are at 300 K, without spin–orbit coupling. The plasma frequency is Drude's, unscreened. All electrons are taken to have one mean free path λ, which isn't calculated. Correlations that make electrons heavier are left out.", "These are the figures of the magnetic order that is given, and can change much with that order.", "The remaining notes are on the crystal's structure and ground state.", "A real form can lie above another if it is made at high pressure or temperature. DFT can also misrank two forms, as r²SCAN puts rutile above anatase, and hcp Co above bcc.", "Without a U, r²SCAN can turn an insulating sulfide or selenide with moments into a metal, as r²SCAN did GaV₄S₈ in our tests, though most such metals had no gap in HSE06 either.", "r²SCAN can give a metal moments that are too large, or that the real one lacks, and can choose the wrong order."], "caution": "The crystal's structure or ground state is in some doubt; see the notes after the results.", "structure": {"cell": {"a": 12.594, "b": 3.683, "c": 6.402, "beta": 119.86}, "sites": [["Ni", "2a", 0, 0, 0], ["Rh", "4i", 0.2603, 0, 0.2732], ["Se", "4i", 0.1263, 0, 0.4543], ["Se", "4i", 0.3699, 0, 0.0309]], "relaxed_in": "r²SCAN", "starting_structure": "a measured one from the Crystallography Open Database"}, "values": {"plasma_frequency_eV": 1.33, "rms_fermi_velocity_1e5_m_per_s": 1.96, "resistivity_times_mean_free_path_1e-16_ohm_m2": 59.5, "lowest_plasma_frequency_eV": 1.2, "highest_plasma_frequency_eV": 1.54, "resistivity_times_mean_free_path_along_best_axis_1e-16_ohm_m2": 46.6, "resistivity_times_mean_free_path_along_worst_axis_1e-16_ohm_m2": 73.0}, "ground_state": {"method": "r²SCAN", "program": "dft", "energy_above_hull_meV_per_atom": 49, "magnetic_order": "antiferromagnetic"}, "notes_on_the_results": {"notes": ["The plasma frequency is 1.54 eV at 18° from a, 1.22 at 18° from the normal to the ab plane and 1.20 along b, with a root mean square of 1.33.", "The resistivity times λ is 46.6 × 10⁻¹⁶ Ω m² at 11° from a, 65.6 at 11° from the normal to the ab plane and 73.0 along b, with a harmonic mean of 59.5.", "The remaining notes are on the crystal's structure and ground state.", "The crystal lies 49 meV per atom above another structure of this formula, one built by analogy with a form of NiRh₂S₄, in space group Fd-3m.", "A non-collinear magnetic order, of which none was calculated, is likely to be lower."]}, "run_times": {"this_property": ["r²SCAN single point with band energies, 6 runs (14 atoms, 336 k-points, spin-polarised): from 38 s (bands at 80 k-points) to 90 s (bands at 320 k-points) on 16 vCPUs (AMD EPYC), summing to 5.8 min.", "BoltzTraP2, band interpolation and Boltzmann transport, 3 runs (14 atoms, 12 bands): from 4 s (80 irreducible k-points) to 5 s (590 irreducible k-points) on 4 vCPUs (AMD EPYC), summing to 14 s.", "Together these used 95 vCPU-minutes."]}}